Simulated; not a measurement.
{"formula": "TlFeCl5", "space_group": "P-1", "property": "Bader charges", "method": {"name": "r²SCAN+U+rVV10 (U = 2.5 eV on Fe), with Bader's analysis of the density", "program": "our DFT code", "known_error": "In our tests on over 100 crystals, our DFT code's and VASP's mean charges of an element differed by 0.01 e in the median, and by about 0.3 e at most, in perchlorates, where our DFT code's match a calculation with all the electrons."}, "notes": ["Sites are numbered by element in the order of the structure's list, and are given only where an element's atoms differ by 0.05 e or more.", "A Bader charge is not an oxidation state: in a salt it's usually smaller, and in an alloy it also counts how the atoms share the space.", "Our own script averages the atoms' charges, and gives any maximum of the density on a bond between two like atoms of a non-metal or metalloid to those atoms.", "The values leave out spin–orbit coupling.", "The remaining notes are on the crystal's structure and ground state.", "In our tests on five chlorides and bromides, the gap in r²SCAN with a U was up to 1.5 eV too narrow.", "r²SCAN+U+rVV10 can choose the wrong magnetic order, or give one to a crystal that really has none."], "caution": "The crystal's structure or ground state is in some doubt; see the notes after the results.", "structure": {"cell": {"a": 6.854, "b": 7.319, "c": 9.01, "alpha": 97.57, "beta": 104.03, "gamma": 106.06}, "sites": [["Tl", "1a", 0, 0, 0], ["Tl", "1g", 0, 0.5, 0.5], ["Fe", "2i", 0.5026, 0.1812, 0.7704], ["Cl", "2i", 0.0925, 0.2049, 0.2492], ["Cl", "2i", 0.1397, 0.7233, 0.1546], ["Cl", "2i", 0.382, 0.8856, 0.6303], ["Cl", "2i", 0.4063, 0.2111, 0.9908], ["Cl", "2i", 0.4074, 0.3898, 0.6419]], "relaxed_in": "r²SCAN+U+rVV10 (U = 2.5 eV on Fe)", "starting_structure": "a calculated one from the Alexandria database"}, "values": {"mean_charges_e": {"Tl": 1.1, "Fe": 1.62, "Cl": -0.54}, "charges_of_unlike_sites_e": {"Tl1": 1.37, "Tl2": 0.84, "Cl1": -0.42, "Cl2": -0.58, "Cl3": -0.57, "Cl4": -0.58, "Cl5": -0.56}, "mean_basin_volumes_Å3": {"Tl": 25.6, "Fe": 11.1, "Cl": 32.2}}, "ground_state": {"method": "r²SCAN+U+rVV10", "program": "our DFT code", "energy_above_hull_meV_per_atom": 59, "magnetic_order": "antiferromagnetic"}, "notes_on_the_results": {"notes": ["The basins leave out 4% of the cell, where the density is under 0.001 electrons per bohr³.", "The remaining notes are on the crystal's structure and ground state.", "The crystal's relaxation moved far from the starting structure."]}, "run_times": {"this_property": ["Our DFT code, r²SCAN+U+rVV10 single point with Bader charges (28 atoms, 60 k-points, spin-polarised): 3.0 min on 16 vCPUs (Intel Xeon)."]}}